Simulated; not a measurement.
{"formula": "CsPuH2F6", "space_group": "C2/c", "property": "relaxed structure and formation energy", "method": {"name": "r²SCAN", "program": "dft", "known_error": "On compounds of Pa to Cm in our tests, with or without rVV10, it missed over 50 measured formation enthalpies by 0.07 to 0.08 eV per atom and 147 volumes by 2.2% on average."}, "notes": ["A learned potential took the relaxation's first steps, and DFT finished it. No distortion of lower symmetry was looked for, except any that an order of spins or orbitals brings, so the crystal may be unstable against one.", "The values with spin–orbit coupling rest on a further run, with no atom moved and the spins started along c. All the others leave it out. With Pa to Cm we haven't tested the coupling's effect on the formation energy against measurement, and it can differ much between functionals and between programs.", "The hull is built from a list of measured and predicted phases of these elements, in the same method. Most of those were relaxed by a learned potential and then loosely by DFT, which in a few left the potential's cell as it was.", "In our tests the cohesive energies of Th to Cm missed by up to 1 eV per atom.", "The density takes Pu's mass number as 244.", "The formation energy leaves out zero-point energy, which matters with so much hydrogen.", "A label such as F1 counts that element's sites, in the structure's order.", "The formation energy is relative to bcc Cs, distorted δ-Pu (not its usual form, antiferromagnetic in r²SCAN, unlike the real metal), H₂ molecules and F₂ molecules.", "Our list of phases has no other structure of this formula, so none was compared.", "A partly filled 5f shell has several states in r²SCAN, and a calculation can end in one that is up to 0.1 eV per atom above the lowest, with another gap and another ranking of the magnetic orders.", "The moments on plutonium are the spins alone, without the orbital moment, which opposes the spin and is usually as large or larger. The real moments on plutonium, and their order, may be quite different, or they may vanish. With five 5f electrons plutonium's real moment is about 1 μB at most, and with six it is zero, so a larger spin here doesn't mean a larger real moment.", "Plutonium has no stable isotope, so this crystal is radioactive.", "Its gap is called direct or indirect in the zone of the magnetic cell, which is twice as large as the crystal's primitive cell and folds its bands. r²SCAN puts the filled 5f levels of plutonium too high and the empty ones too low, so the real gap may be much wider than r²SCAN's, as it was by 1.5 to 2 eV in our tests of three dioxides.", "With spin–orbit coupling a gap in r²SCAN is usually too narrow, so it needn't be nearer the real one than the gap without.", "r²SCAN can choose the wrong magnetic order, or give one to a crystal that really has none."], "caution": "Some of these results are doubtful; see the notes after them.", "values": {"formation_energy_eV_per_atom": -2.937, "energy_above_hull_meV_per_atom": 63, "cohesive_energy_eV_per_atom": 4.32, "band_gap_eV": 0.84, "gap_is_direct": true, "least_direct_gap_eV": 0.84, "density_g_per_cm3": 5.2, "volume_Å3_per_atom": 15.74, "magnetic_order": "antiferromagnetic", "kind_of_order_is_decided_in_this_method": true, "net_moment_μB_per_formula_unit": 0.0, "formation_energy_with_spin_orbit_eV_per_atom": -2.921, "band_gap_with_spin_orbit_eV": 0.71, "dimensions_of_bonding": 3, "is_polar": false, "nearest_neighbours_Å": {"H–F": 1.07, "Pu–F": 2.34, "Cs–F": 2.89}, "neighbours": {"Cs": "8 F at 2.89 to 3.31 Å [2 more F at 3.58 Å]", "Pu": "8 F at 2.34 to 2.58 Å", "H": "2 F at 1.07 and 1.22 Å (174° apart)", "F1": "2 Pu at 2.34 and 2.35 Å (112° apart) and 1 Cs at 2.89 Å", "F2": "1 H at 1.22 Å, 1 Pu at 2.36 Å and 1 Cs at 3.14 Å", "F3": "1 H at 1.07 Å, 1 Pu at 2.58 Å and 2 Cs at 3.02 and 3.31 Å"}, "shortest_distances_of_other_pairs_Å": {"Pu–Pu": 3.89}, "lowest_mixture_of_other_formulas": [{"formula": "CsH2F3", "space_group": "P2_12_12_1", "share_of_atoms": 0.6, "formation_energy_eV_per_atom": -2.204, "structure_is_from": "the Materials Project"}, {"formula": "PuF3", "space_group": "P6_3cm", "share_of_atoms": 0.4, "formation_energy_eV_per_atom": -4.194, "structure_is_by_analogy": true}], "energy_above_that_mixture_meV_per_atom": 63}, "structure": {"cell": {"a": 8.914, "b": 9.826, "c": 7.277, "beta": 99.03}, "sites": [["Cs", "4e", 0, 0.1347, 0.25], ["Pu", "4e", 0, 0.5699, 0.25], ["H", "8f", 0.2119, 0.1386, 0.6648], ["F", "8f", 0.0612, 0.3859, 0.0683], ["F", "8f", 0.1669, 0.2513, 0.7019], ["F", "8f", 0.2424, 0.0397, 0.6206]], "relaxed_in": "r²SCAN", "before_relaxation": {"source": "a calculated one from the Alexandria database", "space_group": "C2/c", "cell": {"a": 9.006, "b": 9.954, "c": 7.37, "beta": 98.45}, "sites": [["Cs", "4e", 0, 0.136, 0.25], ["Pu", "4e", 0, 0.5677, 0.25], ["H", "8f", 0.2104, 0.1408, 0.6767], ["F", "8f", 0.0547, 0.3852, 0.0636], ["F", "8f", 0.168, 0.2524, 0.7114], ["F", "8f", 0.2413, 0.04, 0.6346]]}}, "notes_on_the_results": {"notes": ["Through its 8 F, Pu shares edges with 2 Pu. That count leaves out Cs.", "In its magnetic order, a distortion strains the crystal by up to 0.7% and shifts atoms by up to 0.06 Å, which is averaged out in the structure that is given. Before that averaging, Pu has 8 F at 2.33 to 2.66 Å.", "Its band edges weren't searched for again with spin–orbit coupling, so its gap with that may be too wide."]}, "run_times": {"relaxation_and_ground_state": ["The learned potential PET-OMat, first guess at the structure, which DFT may not use (20 atoms): 9 s on 4 vCPUs (Intel Xeon).", "r²SCAN single point (20 atoms, 32 k-points, spin-polarised): 98 s on 4 vCPUs (Intel Xeon).", "r²SCAN single point, 18 runs (spin-polarised): from 32 s (20 atoms, 64 k-points, light settings) to 7.5 min (40 atoms, 30 k-points, light settings) on 16 vCPUs, summing to 33 min.", "r²SCAN relaxation, 4 runs (spin-polarised): from 1.9 min (20 atoms, 60 k-points, 14 steps) to 29 min (40 atoms, 72 k-points, 2 steps) on 16 vCPUs, summing to 66 min.", "r²SCAN single point with band energies, 3 runs (40 atoms, spin-polarised): from 49 s (24 k-points, bands at 12 k-points) to 11 min (72 k-points, bands at 131 k-points) on 16 vCPUs, summing to 17 min.", "r²SCAN+SOC single point with band energies (40 atoms, 24 k-points, bands at 12 k-points): 9.6 min on 16 vCPUs (AMD EPYC).", "Together these used 33 vCPU-hours."]}}